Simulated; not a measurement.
{"formula": "Al2O3", "space_group": "R-3c", "property": "band gap's change with temperature", "method": {"name": "the non-adiabatic theory of Allen, Heine and Cardona, with r²SCAN's electrons and harmonic phonons from displaced atoms in a supercell, and a learned potential's thermal expansion", "program": "VASP 6.6.1, with our DFT code for the Born charges, the electronic permittivity and the expansion's effect on the gap; UPET 0.3.1 for the learned potentials; phonopy 4.13.0 to test the phonons; and our own scripts for the force constants, the longest polar waves, Fröhlich's estimate and the expansion", "known_error": "In our tests on tetrahedral group IV, III–V and II–VI semiconductors, 12 slopes near 300 K were typically 12% off measurement, mostly too gentle, and 15 zero-point shifts 40% off (most against the values in Miglio et al., arXiv:2011.12765), mostly too large in size, but other crystals may err far more: in LiH the method missed nearly all of the gap's measured fall from 0 to 300 K."}, "notes": ["Each shift, and each change of the cell, is from the static crystal, whose atoms are at rest. A band edge's shift is positive upward in energy. The edges' wave vectors are the ground state's, and a real or warm crystal may order its valleys otherwise. Excitons, spin–orbit coupling and the phonons' anharmonicity are left out.", "The thermal expansion is by the quasi-harmonic approximation to first order, in the learned potential PET-OMAD, on a structure that the potential relaxed and DFT didn't. Its strains are put on the cell that is given, and DFT gives their effect on the gap.", "Such potentials' expansions are typically 10 to 20% off measurement, and sometimes far more, and they often err on which axis expands more.", "The phonons were calculated in one supercell, of 80 atoms and with one wave vector for its electrons, and interpolated to a mesh of 20×20×20, with a correction for longer polar waves.", "A broadening of the levels by 20 meV leaves the polar phonons' part of the slope unsure by about 20%, and usually too steep.", "Fröhlich's binding, αħω, is what the field of the polar phonons alone would give a carrier at its band edge, and is only for comparison. Its mass is the square of the mean of √m over directions and over the edge's bands, a polar phonon's energy from the edge.", "The gap at 300 K is the ground state's gap plus the shift, so it has that gap's error.", "The remaining notes are on the crystal's structure and ground state.", "The gap in r²SCAN is typically 20 to 30% too narrow, by our tests."], "caution": "Some of these results are doubtful; see the notes after them.", "structure": {"cell": {"a": 4.759, "c": 12.995}, "sites": [["Al", "12c", 0, 0, 0.1481], ["O", "18e", 0.3064, 0, 0.25]], "relaxed_in": "r²SCAN", "starting_structure": "a measured one from the Crystallography Open Database"}, "values": {"slope_at_300_K_meV_per_K": -0.78, "zero_point_shift_meV": -838, "shift_at_300_K_meV": -933, "change_from_0_to_300_K_meV": -95, "band_gap_at_300_K_in_r²SCAN_eV": 6.2, "by_vibrations_at_a_fixed_lattice": {"slope_at_300_K_meV_per_K": -0.57, "zero_point_shift_meV": -719, "shift_at_300_K_meV": -787}, "by_thermal_expansion": {"slope_at_300_K_meV_per_K": -0.21, "zero_point_shift_meV": -119, "shift_at_300_K_meV": -146}, "valence_edge_at_a_fixed_lattice": {"at": "Γ", "slope_at_300_K_meV_per_K": 0.32, "zero_point_shift_meV": 437, "shift_at_300_K_meV": 473}, "conduction_edge_at_a_fixed_lattice": {"at": "Γ", "slope_at_300_K_meV_per_K": -0.26, "zero_point_shift_meV": -282, "shift_at_300_K_meV": -314}, "frohlich_coupling": {"hole": 5.8, "electron": 1.6}, "frohlich_binding_meV": {"hole": 619, "electron": 172}, "frohlich_mass_m_e": {"hole": 5.2, "electron": 0.4}, "mean_electronic_permittivity": 3.1, "mean_static_permittivity": 9.8, "mean_polar_phonon_meV": 107, "mean_phonon_meV": 63, "rms_displacement_along_one_axis_pm": {"O": {"0 K": 4.7, "300 K": 5.6}, "Al": {"0 K": 4.1, "300 K": 5.3}}, "volume_change_in_a_learned_potential_percent": {"0 K": 1.01, "300 K": 1.26}, "axes_change_at_300_K_in_a_learned_potential_percent": {"a": 0.36, "c": 0.54}}, "measured": ["The measured band gap is 8.81 ± 0.15 eV, at an unstated temperature, by x-ray photoelectron energy loss, on a homoepitaxial film, taken here to be of the form with space group R-3c (Bhuiyan et al., 2021).", "Another published value of the band gap is 9.57 eV, at an unstated temperature, by vacuum ultraviolet spectroscopy, taken here to be of the form with space group R-3c (quoted by Urquiza et al., arXiv:2301.04199, 2023).", "The measured slope of the gap with temperature is −0.85 meV/K, from 293 to 1,700 K, by vacuum ultraviolet spectroscopy (French et al., Journal of the American Ceramic Society, 1994).", "A measured gap includes the effects of vibrations and of spin–orbit coupling, which usually narrow it, and an optical one is lower again by the exciton's binding. Where the gap is indirect, a value that isn't said to be direct or indirect may be the lowest direct gap.", "Measured: band gap 8.7 eV (hR10, ceramic, >99% purity).", "Measured: band gap 9.0 eV.", "Measured: electronic permittivity 3.1 (single crystal, 300 K).", "Measured: electronic permittivity 3.071 (sapphire, single crystal, extrapolated from visible refractive index, refractive index dispersion).", "Measured: optical gap 8.8 eV (corundum (alpha), 300 K, optical spectroscopy).", "Measured: static permittivity 9.5 (α, corundum, at 1 MHz).", "Measured: static permittivity 10 (corundum, microwave ceramic).", "Measured: static permittivity 10 (α, ceramic)."], "ground_state": {"method": "r²SCAN", "program": "our DFT code", "energy_above_hull_meV_per_atom": 0, "band_gap_eV": 7.14, "magnetic_order": "none"}, "notes_on_the_results": {"notes": ["A second learned potential, PET-MAD, gives its own expansion, likewise of a structure that it relaxed, which moves the gap by −130 meV at 0 K and −159 meV at 300 K, with a slope of −0.231 meV/K.", "Halving that mesh moves the shifts at 0 and 300 K by 9 and 10 meV, and the slope by 0.02 meV/K.", "A hole couples so strongly that it may well trap itself, which this theory leaves out.", "In VASP's runs for the vibrations, the gap between the wave vectors of the ground state's edges is 7.16 eV before any shift."]}, "run_times": {"this_property": ["Our DFT code, r²SCAN single point, 8 runs (10 atoms): from 4 s (100 k-points) to 8 s (448 k-points) on 4 vCPUs (Intel Xeon), summing to 52 s.", "Our DFT code, r²SCAN DFPT permittivity and Born charges with their ground state (10 atoms, 100 k-points, 144-point k-mesh for the field's response in a reduced basis): 3.5 min on 4 vCPUs (Intel Xeon).", "The learned potential PET-OMAD, relaxation, and quasi-harmonic phonons in supercells (10-atom unit cell): 75 s on 4 vCPUs (AMD EPYC).", "Our DFT code, r²SCAN single point with band energies, 7 runs (10 atoms, 100 k-points, bands at 32 k-points): 3 to 6 s each on 4 vCPUs (Intel Xeon), summing to 39 s.", "The learned potential PET-MAD, relaxation, and quasi-harmonic phonons in supercells (10-atom unit cell): 93 s on 4 vCPUs (AMD EPYC)."]}}